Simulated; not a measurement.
{"formula": "PtCuAl3", "space_group": "P2_1/m", "property": "orbital make-up of the electronic states", "method": {"name": "r²SCAN, with Löwdin's projections of the states", "program": "our DFT code", "known_error": "In our tests on 61 crystals, our DFT code and VASP agreed within 0.05 eV on a centre and 1 point on a share nine times in ten, but another choice of orbitals often changes a share by 10 to 60% of itself, and typically moves a centre by 0.1 eV, or by 0.3 for an early metal's d and 0.7 for a metal's p."}, "notes": ["Our DFT code projects the states on free atoms' orbitals, made orthogonal by Löwdin's method, and our own script averages over energy, so counts and shares are approximate.", "A shell's centre is the mean energy of the middle 80% of its filled states, over all its element's atoms, and its marks are the means around their 10% and 90% points. Its count includes its share of the bonds, so a formally empty shell has one too.", "Energies are from the Fermi level, and states are counted down to −12 eV, or −17 for Al 3p. A shell may have gaps between its marks, so its centre is a mean and needn't be a level. Weight in a distant band can pull a mark far out, and the centre too.", "Densities of states are of both spins, and are converged to about 5%, except beside narrow peaks and in dips. Those at the Fermi level are averaged over about 0.1 eV, so beside a steep edge they take in its tail.", "The rest of the states lies in shells that aren't named, such as most elements' outer s, or in no orbital, as between the atoms. Most metals' empty p shells aren't projected on, so their neighbours' counts and shares take in part of that weight.", "These states are calculated without spin–orbit coupling, which would split Pt 5d."], "structure": {"cell": {"a": 5.099, "b": 4.198, "c": 7.155, "beta": 90.03}, "sites": [["Pt", "2e", 0.0007, 0.25, 0.2454], ["Cu", "2e", 0.6803, 0.25, 0.9117], ["Al", "2e", 0.1926, 0.25, 0.9021], ["Al", "2e", 0.4999, 0.25, 0.267], ["Al", "2e", 0.8323, 0.25, 0.5753]], "relaxed_in": "r²SCAN", "starting_structure": "a calculated one from the Alexandria database"}, "values": {"filled_shells": {"Pt 5d": {"electrons_per_atom": 9.1, "centre_eV": -4.95, "lower_mark_eV": -6.7, "upper_mark_eV": -2.8}, "Cu 3d": {"electrons_per_atom": 9.7, "centre_eV": -4.12, "lower_mark_eV": -5.4, "upper_mark_eV": -3.1}, "Al 3p": {"electrons_per_atom": 2.3, "centre_eV": -4.33, "lower_mark_eV": -8.6, "upper_mark_eV": -0.9}}, "states_at_the_fermi_level_per_eV_per_atom": 0.28, "mean_states_per_eV_per_atom_in_ranges_from_the_fermi_level": {"−1.5 to 0 eV": 0.28, "−0.3 to 0 eV": 0.27, "0 to 0.3 eV": 0.28, "0 to 1.5 eV": 0.22}, "shares_at_the_fermi_level_percent": {"Al 3p": 57, "Pt 5d": 11, "Cu 3d": 6, "the rest": 25}, "states_at_the_fermi_level_per_eV_per_atom_of_its_element": {"Pt 5d": 0.16, "Cu 3d": 0.087, "Al 3p": 0.27}}, "ground_state": {"method": "r²SCAN", "program": "our DFT code", "energy_above_hull_meV_per_atom": 88, "magnetic_order": "none"}, "notes_on_the_results": {"notes": ["Within 1.5 eV of the Fermi level the density of states, per eV and atom and averaged over about 0.1 eV, is highest (0.47) at the lower end of that range. Within 1.5 eV of the Fermi level it is lowest (0.14) at +1.30 eV."]}, "run_times": {"this_property": ["Our DFT code, r²SCAN single point with density of states (10 atoms, 315 k-points, 1,872-point k-mesh for the density of states): 26 s on 16 vCPUs (AMD EPYC)."]}}